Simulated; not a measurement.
{"formula": "CSO3ClF3", "space_group": "P2_1/c", "property": "electric field gradients and quadrupole couplings", "method": {"name": "r²SCAN+rVV10", "program": "dft", "known_error": "In our tests on 74 crystals, 83 quadrupole couplings of various elements lay typically 10% from the measured ones, and within 25% four times in five, though small ones can be far off."}, "notes": ["The gradients are for atoms at rest. Vzz is the tensor's principal value of largest size. A coupling is the size of eQVzz/h, for the isotope's tabulated quadrupole moment Q (Stone, IAEA, INDC(NDS)-0833, 2021). A site's number counts its element's sites in the structure's order.", "The remaining notes are on the crystal's structure and ground state.", "In a crystal of molecules, the gap in r²SCAN+rVV10 was typically 35 to 45% narrower than by G₀W₀ in our tests."], "structure": {"cell": {"a": 4.982, "b": 22.094, "c": 5.096, "beta": 111.99}, "sites": [["C", "4e", 0.2125, 0.068, 0.3238], ["S", "4e", 0.0204, 0.1613, 0.5206], ["Cl", "4e", 0.387, 0.1889, 0.8249], ["O", "4e", 0.1125, 0.6169, 0.8667], ["O", "4e", 0.1284, 0.713, 0.1285], ["O", "4e", 0.1457, 0.1298, 0.3035], ["F", "4e", 0.0269, 0.5351, 0.269], ["F", "4e", 0.3611, 0.0591, 0.1607], ["F", "4e", 0.3697, 0.052, 0.5875]], "relaxed_in": "r²SCAN+rVV10", "starting_structure": "a calculated one from the Materials Project"}, "values": {"sites": {"C": {"Vzz_1e21_V_per_m2": -0.36, "asymmetry": 0.39}, "S": {"Vzz_1e21_V_per_m2": -8.52, "asymmetry": 0.61, "isotope": "33S", "quadrupole_coupling_size_MHz": 14.3, "highest_NQR_line_MHz": 7.58}, "Cl": {"Vzz_1e21_V_per_m2": 38.5, "asymmetry": 0.05, "Vzz_axis": "towards a neighbouring S", "isotope": "35Cl", "quadrupole_coupling_size_MHz": 76.0, "highest_NQR_line_MHz": 38.0}, "O1": {"Vzz_1e21_V_per_m2": 11.6, "asymmetry": 0.1, "isotope": "17O", "quadrupole_coupling_size_MHz": 7.19, "highest_NQR_line_MHz": 2.15}, "O2": {"Vzz_1e21_V_per_m2": 11.8, "asymmetry": 0.07, "isotope": "17O", "quadrupole_coupling_size_MHz": 7.33, "highest_NQR_line_MHz": 2.2}, "O3": {"Vzz_1e21_V_per_m2": 17.8, "asymmetry": 0.76, "isotope": "17O", "quadrupole_coupling_size_MHz": 11.0, "highest_NQR_line_MHz": 3.03}, "F1": {"Vzz_1e21_V_per_m2": 28.2, "asymmetry": 0.01}, "F2": {"Vzz_1e21_V_per_m2": 28.5, "asymmetry": 0.02}, "F3": {"Vzz_1e21_V_per_m2": 28.3, "asymmetry": 0.05}}}, "ground_state": {"method": "r²SCAN+rVV10", "program": "dft", "energy_above_hull_meV_per_atom": 69, "magnetic_order": "none"}, "notes_on_the_results": {"notes": ["Among the atoms of Cl, Vzz lies along 2 different directions.", "By Löwdin's projections, Cl's p orbital along the axis of Vzz holds 1.30 electrons, and the two across it 1.93 each on average. These counts move charge from anions to cations, so they compare only between sites with like neighbours, and to about 0.03 electron. In our tests such counts followed large changes of a gradient, but not always those of about 10%."]}, "run_times": {"this_property": ["r²SCAN+rVV10 single point with electric field gradients (36 atoms, 80 k-points): 33 s on 16 vCPUs (Intel Xeon).", "r²SCAN+rVV10 single point (36 atoms, 80 k-points): 23 s on 16 vCPUs (AMD EPYC).", "Together these used 15 vCPU-minutes."]}}